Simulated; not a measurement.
{"series": "on several surfaces: TaF₅ monomer binds at X–H and loses F as HF", "what_changes": "the surface", "about": "These values are gathered from the members' own records, and the series may have further members that aren't given here. A pair of members is compared in the methods that have both. The methods disagree on it if two put it in opposite orders, each by more than any stated margin, and it's otherwise too close to tell if one is within that margin. Signs are counted likewise. A percentage is null where the mean size is within the margin. Agreement between methods doesn't show that they're right.", "quantities": [{"quantity": "the barrier from the lowest earlier minimum on the surface to the saddle, in eV", "methods_and_checks": [{"for": ["Si(100)-(2×1), with one H on each dimer atom"], "about": "Plane-wave PAW DFT on slabs in VASP 6.6.1, with no zero-point terms. A learned potential proposed the structures, r²SCAN+rVV10 converged them, and any other method is a single point on those. This sort of step hasn't been checked against measurements. Where 17 of our saddles' energies from the gas were set against experiments, mostly for small molecules on silicon and metals, r²SCAN+rVV10 was off by 0.38 eV on average (70% of their mean size), and too low in 16. On the same structures the error was 0.30 eV (55%) in rev-vdW-DF2, 0.28 eV (51%) in RPBE. These checks, and any counts of repeated searches, are from calculations in our DFT code, another code. On our DFT code's structures for 81 cases, VASP's barriers and energies differed from that code's by a mean 0.016 eV in r²SCAN+rVV10 (1.4% of their mean size), by 0.009 eV or less in HSE06-D3(BJ) and RPBE (under 1%), and by 0.031 eV in rev-vdW-DF2 (3%). In the 38 quickest of 64 cases that were repeated whole, r²SCAN+rVV10's values differed by a median 0.013 eV (1%). But three of those searches ended with another path or site, and had values up to fourfold, or 1.5 eV, apart. RPBE has no dispersion term, so can put a state that dispersion binds, as it does a large adsorbed molecule, far too high. The methods' agreement is therefore also counted without it. A value “on a cluster” is a hybrid's on the slab, corrected to the named method on a cluster that is cut from it, and so isn't independent of that hybrid's."}, {"for": ["hydroxylated monoclinic HfO₂(-111), with 2.3 terminal OH and 2.3 bridging OH per nm²", "hydroxylated α-Al₂O₃(0001), with 15.3 bridging OH per nm²", "α-cristobalite SiO₂(101) with 4.9 single silanols per nm²"], "about": "Plane-wave PAW DFT on slabs in VASP 6.6.1, with no zero-point terms. A learned potential proposed the structures, r²SCAN+rVV10 converged them, and any other method is a single point on those. This sort of step missed our check against measurements. Against 4 measured apparent activation energies, of silanes with silica's OH and of water with Al–CH₃, with zero-point terms added, r²SCAN+rVV10 was off by 0.27 eV on average (31% of their mean size), and too low in 2. On the same structures the error was 0.26 eV (30%) in HSE06-D3(BJ), 0.28 eV (33%) in rev-vdW-DF2, 0.48 eV (56%) in RPBE. Of 5 differences over 0.3 eV between those cases, r²SCAN+rVV10 had the right sign in 3, and was off by 0.45 eV (55%) on average. One reference was measured in supercritical CO₂, and one is our slope through two measured rates. No barrier of a metal precursor, or on a nitride, was checked. As a rough test of energies, one molecule's ligand exchanges in r²SCAN+rVV10 released this share of a whole cycle's measured heat, which includes the film's condensation: 72% for Al₂O₃. These checks, and any counts of repeated searches, are from calculations in our DFT code, another code. On our DFT code's structures for 81 cases, VASP's barriers and energies differed from that code's by a mean 0.016 eV in r²SCAN+rVV10 (1.4% of their mean size), by 0.009 eV or less in HSE06-D3(BJ) and RPBE (under 1%), and by 0.031 eV in rev-vdW-DF2 (3%). In the 38 quickest of 64 cases that were repeated whole, r²SCAN+rVV10's values differed by a median 0.013 eV (1%). But three of those searches ended with another path or site, and had values up to fourfold, or 1.5 eV, apart. RPBE has no dispersion term, so can put a state that dispersion binds, as it does a large adsorbed molecule, far too high. The methods' agreement is therefore also counted without it."}, {"for": ["β-Si₃N₄(0001) with 6.0 NH₂ and 6.0 NH per nm²"], "about": "Plane-wave PAW DFT on slabs in VASP 6.6.1, with no zero-point terms. A learned potential proposed the structures, r²SCAN+rVV10 converged them, and any other method is a single point on those. This sort of step missed our check against measurements. Against 4 measured apparent activation energies, of silanes with silica's OH and of water with Al–CH₃, with zero-point terms added, r²SCAN+rVV10 was off by 0.27 eV on average (31% of their mean size), and too low in 2. On the same structures the error was 0.26 eV (30%) in HSE06-D3(BJ), 0.28 eV (33%) in rev-vdW-DF2, 0.48 eV (56%) in RPBE. Of 5 differences over 0.3 eV between those cases, r²SCAN+rVV10 had the right sign in 3, and was off by 0.45 eV (55%) on average. One reference was measured in supercritical CO₂, and one is our slope through two measured rates. No barrier of a metal precursor, or on a nitride, was checked. As a rough test of energies, one molecule's ligand exchanges in r²SCAN+rVV10 released this share of a whole cycle's measured heat, which includes the film's condensation: 72% for Al₂O₃. These checks, and any counts of repeated searches, are from calculations in our DFT code, another code. On our DFT code's structures for 81 cases, VASP's barriers and energies differed from that code's by a mean 0.016 eV in r²SCAN+rVV10 (1.4% of their mean size), by 0.009 eV or less in HSE06-D3(BJ) and RPBE (under 1%), and by 0.031 eV in rev-vdW-DF2 (3%). In the 38 quickest of 64 cases that were repeated whole, r²SCAN+rVV10's values differed by a median 0.013 eV (1%). But three of those searches ended with another path or site, and had values up to fourfold, or 1.5 eV, apart. RPBE has no dispersion term, so can put a state that dispersion binds, as it does a large adsorbed molecule, far too high. The methods' agreement is therefore also counted without it. A value “on a cluster” is a hybrid's on the slab, corrected to the named method on a cluster that is cut from it, and so isn't independent of that hybrid's."}], "members": [{"member": "Si(100)-(2×1), with one H on each dimer atom", "r²SCAN+rVV10": 1.68, "HSE06-D3(BJ)": 1.68, "rev-vdW-DF2": 1.62, "RPBE": 1.67, "ωB97M-V on a cluster": 1.9}, {"member": "hydroxylated monoclinic HfO₂(-111), with 2.3 terminal OH and 2.3 bridging OH per nm²", "note": "Its own record lists a doubt.", "r²SCAN+rVV10": 1.29, "HSE06-D3(BJ)": 1.25, "rev-vdW-DF2": 1.14, "RPBE": 1.1}, {"member": "hydroxylated α-Al₂O₃(0001), with 15.3 bridging OH per nm²", "r²SCAN+rVV10": 0.64, "HSE06-D3(BJ)": 0.73, "rev-vdW-DF2": 0.72, "RPBE": 1.19}, {"member": "α-cristobalite SiO₂(101) with 4.9 single silanols per nm²", "note": "No path was found."}, {"member": "β-Si₃N₄(0001) with 6.0 NH₂ and 6.0 NH per nm²", "r²SCAN+rVV10": 1.74, "HSE06-D3(BJ)": 1.7, "rev-vdW-DF2": 1.66, "RPBE": 1.74, "ωB97M-V on a cluster": 1.81}], "agreement": {"margin": 0.03, "all methods but RPBE and ωB97M-V on a cluster": {"on_each_member's_sign": {"agree": 4, "disagree": 0}, "on_each_pair's_order": {"agree": 5, "disagree": 0, "too_close_to_tell": 1}}, "all methods": {"on_each_member's_sign": {"agree": 4, "disagree": 0}, "on_each_pair's_order": {"agree": 4, "disagree": 2}}, "HSE06-D3(BJ) against r²SCAN+rVV10": {"on_each_member's_sign": {"agree": 4, "disagree": 0}, "on_each_pair's_order": {"agree": 5, "disagree": 0, "too_close_to_tell": 1}, "mean_difference": 0.0025, "mean_absolute_difference_as_percent_of_the_mean_size": 3.2, "mean_absolute_difference_in_changes_between_members_as_percent_of_their_mean_size": 11.7}, "rev-vdW-DF2 against r²SCAN+rVV10": {"on_each_member's_sign": {"agree": 4, "disagree": 0}, "on_each_pair's_order": {"agree": 6, "disagree": 0}, "mean_difference": -0.0525, "mean_absolute_difference_as_percent_of_the_mean_size": 6.9, "mean_absolute_difference_in_changes_between_members_as_percent_of_their_mean_size": 19.2}, "RPBE against r²SCAN+rVV10": {"on_each_member's_sign": {"agree": 4, "disagree": 0}, "on_each_pair's_order": {"agree": 5, "disagree": 1}, "mean_difference": 0.0875, "mean_absolute_difference_as_percent_of_the_mean_size": 14.0, "mean_absolute_difference_in_changes_between_members_as_percent_of_their_mean_size": 60.4}, "ωB97M-V on a cluster against r²SCAN+rVV10": {"on_each_member's_sign": {"agree": 2, "disagree": 0}, "on_each_pair's_order": {"agree": 0, "disagree": 1}, "mean_difference": 0.145, "mean_absolute_difference_as_percent_of_the_mean_size": 8.5, "mean_absolute_difference_in_changes_between_members_as_percent_of_their_mean_size": 250.0}}}, {"quantity": "the largest rise on the whole way from the reactants to the products, any desorption included, in eV", "methods_and_checks": [{"for": ["Si(100)-(2×1), with one H on each dimer atom"], "about": "Plane-wave PAW DFT on slabs in VASP 6.6.1, with no zero-point terms. A learned potential proposed the structures, r²SCAN+rVV10 converged them, and any other method is a single point on those. This sort of step hasn't been checked against measurements. Where 17 of our saddles' energies from the gas were set against experiments, mostly for small molecules on silicon and metals, r²SCAN+rVV10 was off by 0.38 eV on average (70% of their mean size), and too low in 16. On the same structures the error was 0.30 eV (55%) in rev-vdW-DF2, 0.28 eV (51%) in RPBE. These checks, and any counts of repeated searches, are from calculations in our DFT code, another code. On our DFT code's structures for 81 cases, VASP's barriers and energies differed from that code's by a mean 0.016 eV in r²SCAN+rVV10 (1.4% of their mean size), by 0.009 eV or less in HSE06-D3(BJ) and RPBE (under 1%), and by 0.031 eV in rev-vdW-DF2 (3%). In the 38 quickest of 64 cases that were repeated whole, r²SCAN+rVV10's values differed by a median 0.013 eV (1%). But three of those searches ended with another path or site, and had values up to fourfold, or 1.5 eV, apart. RPBE has no dispersion term, so can put a state that dispersion binds, as it does a large adsorbed molecule, far too high. The methods' agreement is therefore also counted without it. A value “on a cluster” is a hybrid's on the slab, corrected to the named method on a cluster that is cut from it, and so isn't independent of that hybrid's."}, {"for": ["hydroxylated monoclinic HfO₂(-111), with 2.3 terminal OH and 2.3 bridging OH per nm²", "hydroxylated α-Al₂O₃(0001), with 15.3 bridging OH per nm²", "α-cristobalite SiO₂(101) with 4.9 single silanols per nm²"], "about": "Plane-wave PAW DFT on slabs in VASP 6.6.1, with no zero-point terms. A learned potential proposed the structures, r²SCAN+rVV10 converged them, and any other method is a single point on those. This sort of step missed our check against measurements. Against 4 measured apparent activation energies, of silanes with silica's OH and of water with Al–CH₃, with zero-point terms added, r²SCAN+rVV10 was off by 0.27 eV on average (31% of their mean size), and too low in 2. On the same structures the error was 0.26 eV (30%) in HSE06-D3(BJ), 0.28 eV (33%) in rev-vdW-DF2, 0.48 eV (56%) in RPBE. Of 5 differences over 0.3 eV between those cases, r²SCAN+rVV10 had the right sign in 3, and was off by 0.45 eV (55%) on average. One reference was measured in supercritical CO₂, and one is our slope through two measured rates. No barrier of a metal precursor, or on a nitride, was checked. As a rough test of energies, one molecule's ligand exchanges in r²SCAN+rVV10 released this share of a whole cycle's measured heat, which includes the film's condensation: 72% for Al₂O₃. These checks, and any counts of repeated searches, are from calculations in our DFT code, another code. On our DFT code's structures for 81 cases, VASP's barriers and energies differed from that code's by a mean 0.016 eV in r²SCAN+rVV10 (1.4% of their mean size), by 0.009 eV or less in HSE06-D3(BJ) and RPBE (under 1%), and by 0.031 eV in rev-vdW-DF2 (3%). In the 38 quickest of 64 cases that were repeated whole, r²SCAN+rVV10's values differed by a median 0.013 eV (1%). But three of those searches ended with another path or site, and had values up to fourfold, or 1.5 eV, apart. RPBE has no dispersion term, so can put a state that dispersion binds, as it does a large adsorbed molecule, far too high. The methods' agreement is therefore also counted without it."}, {"for": ["β-Si₃N₄(0001) with 6.0 NH₂ and 6.0 NH per nm²"], "about": "Plane-wave PAW DFT on slabs in VASP 6.6.1, with no zero-point terms. A learned potential proposed the structures, r²SCAN+rVV10 converged them, and any other method is a single point on those. This sort of step missed our check against measurements. Against 4 measured apparent activation energies, of silanes with silica's OH and of water with Al–CH₃, with zero-point terms added, r²SCAN+rVV10 was off by 0.27 eV on average (31% of their mean size), and too low in 2. On the same structures the error was 0.26 eV (30%) in HSE06-D3(BJ), 0.28 eV (33%) in rev-vdW-DF2, 0.48 eV (56%) in RPBE. Of 5 differences over 0.3 eV between those cases, r²SCAN+rVV10 had the right sign in 3, and was off by 0.45 eV (55%) on average. One reference was measured in supercritical CO₂, and one is our slope through two measured rates. No barrier of a metal precursor, or on a nitride, was checked. As a rough test of energies, one molecule's ligand exchanges in r²SCAN+rVV10 released this share of a whole cycle's measured heat, which includes the film's condensation: 72% for Al₂O₃. These checks, and any counts of repeated searches, are from calculations in our DFT code, another code. On our DFT code's structures for 81 cases, VASP's barriers and energies differed from that code's by a mean 0.016 eV in r²SCAN+rVV10 (1.4% of their mean size), by 0.009 eV or less in HSE06-D3(BJ) and RPBE (under 1%), and by 0.031 eV in rev-vdW-DF2 (3%). In the 38 quickest of 64 cases that were repeated whole, r²SCAN+rVV10's values differed by a median 0.013 eV (1%). But three of those searches ended with another path or site, and had values up to fourfold, or 1.5 eV, apart. RPBE has no dispersion term, so can put a state that dispersion binds, as it does a large adsorbed molecule, far too high. The methods' agreement is therefore also counted without it. A value “on a cluster” is a hybrid's on the slab, corrected to the named method on a cluster that is cut from it, and so isn't independent of that hybrid's."}], "members": [{"member": "Si(100)-(2×1), with one H on each dimer atom", "r²SCAN+rVV10": 1.78, "HSE06-D3(BJ)": 1.68, "rev-vdW-DF2": 1.62, "RPBE": 1.95, "ωB97M-V on a cluster": 1.9}, {"member": "hydroxylated monoclinic HfO₂(-111), with 2.3 terminal OH and 2.3 bridging OH per nm²", "note": "Its own record lists a doubt.", "r²SCAN+rVV10": 2.0, "HSE06-D3(BJ)": 1.76, "rev-vdW-DF2": 1.75, "RPBE": 1.31}, {"member": "hydroxylated α-Al₂O₃(0001), with 15.3 bridging OH per nm²", "r²SCAN+rVV10": 0.76, "HSE06-D3(BJ)": 0.73, "rev-vdW-DF2": 0.72, "RPBE": 1.19}, {"member": "α-cristobalite SiO₂(101) with 4.9 single silanols per nm²", "note": "No path was found."}, {"member": "β-Si₃N₄(0001) with 6.0 NH₂ and 6.0 NH per nm²", "r²SCAN+rVV10": 1.84, "HSE06-D3(BJ)": 1.7, "rev-vdW-DF2": 1.66, "RPBE": 1.74, "ωB97M-V on a cluster": 1.81}], "agreement": {"margin": 0.03, "all methods but RPBE and ωB97M-V on a cluster": {"on_each_member's_sign": {"agree": 4, "disagree": 0}, "on_each_pair's_order": {"agree": 5, "disagree": 0, "too_close_to_tell": 1}}, "all methods": {"on_each_member's_sign": {"agree": 4, "disagree": 0}, "on_each_pair's_order": {"agree": 3, "disagree": 3}}, "HSE06-D3(BJ) against r²SCAN+rVV10": {"on_each_member's_sign": {"agree": 4, "disagree": 0}, "on_each_pair's_order": {"agree": 5, "disagree": 0, "too_close_to_tell": 1}, "mean_difference": -0.128, "mean_absolute_difference_as_percent_of_the_mean_size": 8.0, "mean_absolute_difference_in_changes_between_members_as_percent_of_their_mean_size": 17.7}, "rev-vdW-DF2 against r²SCAN+rVV10": {"on_each_member's_sign": {"agree": 4, "disagree": 0}, "on_each_pair's_order": {"agree": 6, "disagree": 0}, "mean_difference": -0.158, "mean_absolute_difference_as_percent_of_the_mean_size": 9.9, "mean_absolute_difference_in_changes_between_members_as_percent_of_their_mean_size": 17.2}, "RPBE against r²SCAN+rVV10": {"on_each_member's_sign": {"agree": 4, "disagree": 0}, "on_each_pair's_order": {"agree": 3, "disagree": 3}, "mean_difference": -0.0475, "mean_absolute_difference_as_percent_of_the_mean_size": 21.8, "mean_absolute_difference_in_changes_between_members_as_percent_of_their_mean_size": 96.0}, "ωB97M-V on a cluster against r²SCAN+rVV10": {"on_each_member's_sign": {"agree": 2, "disagree": 0}, "on_each_pair's_order": {"agree": 0, "disagree": 1}, "mean_difference": 0.045, "mean_absolute_difference_as_percent_of_the_mean_size": 4.1, "mean_absolute_difference_in_changes_between_members_as_percent_of_their_mean_size": 250.0}}}, {"quantity": "the saddle's energy from the gas, in eV", "methods_and_checks": [{"for": ["Si(100)-(2×1), with one H on each dimer atom"], "about": "Plane-wave PAW DFT on slabs in VASP 6.6.1, with no zero-point terms. A learned potential proposed the structures, r²SCAN+rVV10 converged them, and any other method is a single point on those. This sort of step hasn't been checked against measurements. Where 17 of our saddles' energies from the gas were set against experiments, mostly for small molecules on silicon and metals, r²SCAN+rVV10 was off by 0.38 eV on average (70% of their mean size), and too low in 16. On the same structures the error was 0.30 eV (55%) in rev-vdW-DF2, 0.28 eV (51%) in RPBE. These checks, and any counts of repeated searches, are from calculations in our DFT code, another code. On our DFT code's structures for 81 cases, VASP's barriers and energies differed from that code's by a mean 0.016 eV in r²SCAN+rVV10 (1.4% of their mean size), by 0.009 eV or less in HSE06-D3(BJ) and RPBE (under 1%), and by 0.031 eV in rev-vdW-DF2 (3%). In the 38 quickest of 64 cases that were repeated whole, r²SCAN+rVV10's values differed by a median 0.013 eV (1%). But three of those searches ended with another path or site, and had values up to fourfold, or 1.5 eV, apart. RPBE has no dispersion term, so can put a state that dispersion binds, as it does a large adsorbed molecule, far too high. The methods' agreement is therefore also counted without it. A value “on a cluster” is a hybrid's on the slab, corrected to the named method on a cluster that is cut from it, and so isn't independent of that hybrid's."}, {"for": ["hydroxylated monoclinic HfO₂(-111), with 2.3 terminal OH and 2.3 bridging OH per nm²", "hydroxylated α-Al₂O₃(0001), with 15.3 bridging OH per nm²", "α-cristobalite SiO₂(101) with 4.9 single silanols per nm²"], "about": "Plane-wave PAW DFT on slabs in VASP 6.6.1, with no zero-point terms. A learned potential proposed the structures, r²SCAN+rVV10 converged them, and any other method is a single point on those. This sort of step missed our check against measurements. Against 4 measured apparent activation energies, of silanes with silica's OH and of water with Al–CH₃, with zero-point terms added, r²SCAN+rVV10 was off by 0.27 eV on average (31% of their mean size), and too low in 2. On the same structures the error was 0.26 eV (30%) in HSE06-D3(BJ), 0.28 eV (33%) in rev-vdW-DF2, 0.48 eV (56%) in RPBE. Of 5 differences over 0.3 eV between those cases, r²SCAN+rVV10 had the right sign in 3, and was off by 0.45 eV (55%) on average. One reference was measured in supercritical CO₂, and one is our slope through two measured rates. No barrier of a metal precursor, or on a nitride, was checked. As a rough test of energies, one molecule's ligand exchanges in r²SCAN+rVV10 released this share of a whole cycle's measured heat, which includes the film's condensation: 72% for Al₂O₃. These checks, and any counts of repeated searches, are from calculations in our DFT code, another code. On our DFT code's structures for 81 cases, VASP's barriers and energies differed from that code's by a mean 0.016 eV in r²SCAN+rVV10 (1.4% of their mean size), by 0.009 eV or less in HSE06-D3(BJ) and RPBE (under 1%), and by 0.031 eV in rev-vdW-DF2 (3%). In the 38 quickest of 64 cases that were repeated whole, r²SCAN+rVV10's values differed by a median 0.013 eV (1%). But three of those searches ended with another path or site, and had values up to fourfold, or 1.5 eV, apart. RPBE has no dispersion term, so can put a state that dispersion binds, as it does a large adsorbed molecule, far too high. The methods' agreement is therefore also counted without it."}, {"for": ["β-Si₃N₄(0001) with 6.0 NH₂ and 6.0 NH per nm²"], "about": "Plane-wave PAW DFT on slabs in VASP 6.6.1, with no zero-point terms. A learned potential proposed the structures, r²SCAN+rVV10 converged them, and any other method is a single point on those. This sort of step missed our check against measurements. Against 4 measured apparent activation energies, of silanes with silica's OH and of water with Al–CH₃, with zero-point terms added, r²SCAN+rVV10 was off by 0.27 eV on average (31% of their mean size), and too low in 2. On the same structures the error was 0.26 eV (30%) in HSE06-D3(BJ), 0.28 eV (33%) in rev-vdW-DF2, 0.48 eV (56%) in RPBE. Of 5 differences over 0.3 eV between those cases, r²SCAN+rVV10 had the right sign in 3, and was off by 0.45 eV (55%) on average. One reference was measured in supercritical CO₂, and one is our slope through two measured rates. No barrier of a metal precursor, or on a nitride, was checked. As a rough test of energies, one molecule's ligand exchanges in r²SCAN+rVV10 released this share of a whole cycle's measured heat, which includes the film's condensation: 72% for Al₂O₃. These checks, and any counts of repeated searches, are from calculations in our DFT code, another code. On our DFT code's structures for 81 cases, VASP's barriers and energies differed from that code's by a mean 0.016 eV in r²SCAN+rVV10 (1.4% of their mean size), by 0.009 eV or less in HSE06-D3(BJ) and RPBE (under 1%), and by 0.031 eV in rev-vdW-DF2 (3%). In the 38 quickest of 64 cases that were repeated whole, r²SCAN+rVV10's values differed by a median 0.013 eV (1%). But three of those searches ended with another path or site, and had values up to fourfold, or 1.5 eV, apart. RPBE has no dispersion term, so can put a state that dispersion binds, as it does a large adsorbed molecule, far too high. The methods' agreement is therefore also counted without it. A value “on a cluster” is a hybrid's on the slab, corrected to the named method on a cluster that is cut from it, and so isn't independent of that hybrid's."}], "members": [{"member": "Si(100)-(2×1), with one H on each dimer atom", "r²SCAN+rVV10": 1.07, "HSE06-D3(BJ)": 1.03, "rev-vdW-DF2": 1.1, "RPBE": 1.95, "ωB97M-V on a cluster": 1.24}, {"member": "hydroxylated monoclinic HfO₂(-111), with 2.3 terminal OH and 2.3 bridging OH per nm²", "note": "Its own record lists a doubt.", "r²SCAN+rVV10": -2.53, "HSE06-D3(BJ)": -2.42, "rev-vdW-DF2": -1.97, "RPBE": -0.38}, {"member": "hydroxylated α-Al₂O₃(0001), with 15.3 bridging OH per nm²", "r²SCAN+rVV10": -1.39, "HSE06-D3(BJ)": -1.29, "rev-vdW-DF2": -1.05, "RPBE": 0.51}, {"member": "α-cristobalite SiO₂(101) with 4.9 single silanols per nm²", "note": "No path was found."}, {"member": "β-Si₃N₄(0001) with 6.0 NH₂ and 6.0 NH per nm²", "r²SCAN+rVV10": -0.19, "HSE06-D3(BJ)": -0.26, "rev-vdW-DF2": -0.05, "RPBE": 0.85, "ωB97M-V on a cluster": -0.23}], "agreement": {"margin": 0.03, "all methods but RPBE and ωB97M-V on a cluster": {"on_each_member's_sign": {"agree": 4, "disagree": 0}, "on_each_pair's_order": {"agree": 6, "disagree": 0}}, "all methods": {"on_each_member's_sign": {"agree": 2, "disagree": 2}, "on_each_pair's_order": {"agree": 6, "disagree": 0}}, "HSE06-D3(BJ) against r²SCAN+rVV10": {"on_each_member's_sign": {"agree": 4, "disagree": 0}, "on_each_pair's_order": {"agree": 6, "disagree": 0}, "mean_difference": 0.025, "mean_absolute_difference_as_percent_of_the_mean_size": 6.2, "mean_absolute_difference_in_changes_between_members_as_percent_of_their_mean_size": 5.7}, "rev-vdW-DF2 against r²SCAN+rVV10": {"on_each_member's_sign": {"agree": 4, "disagree": 0}, "on_each_pair's_order": {"agree": 6, "disagree": 0}, "mean_difference": 0.267, "mean_absolute_difference_as_percent_of_the_mean_size": 20.7, "mean_absolute_difference_in_changes_between_members_as_percent_of_their_mean_size": 14.9}, "RPBE against r²SCAN+rVV10": {"on_each_member's_sign": {"agree": 2, "disagree": 2}, "on_each_pair's_order": {"agree": 6, "disagree": 0}, "mean_difference": 1.49, "mean_absolute_difference_as_percent_of_the_mean_size": 115.3, "mean_absolute_difference_in_changes_between_members_as_percent_of_their_mean_size": 38.9}, "ωB97M-V on a cluster against r²SCAN+rVV10": {"on_each_member's_sign": {"agree": 2, "disagree": 0}, "on_each_pair's_order": {"agree": 1, "disagree": 0}, "mean_difference": 0.065, "mean_absolute_difference_as_percent_of_the_mean_size": 16.7, "mean_absolute_difference_in_changes_between_members_as_percent_of_their_mean_size": 16.7}}}, {"quantity": "the adsorption energy, in eV", "methods_and_checks": [{"for": ["Si(100)-(2×1), with one H on each dimer atom"], "about": "Plane-wave PAW DFT on slabs in VASP 6.6.1, with no zero-point terms. A learned potential proposed the structures, r²SCAN+rVV10 converged them, and any other method is a single point on those. This sort of step hasn't been checked against measurements. Where 17 of our saddles' energies from the gas were set against experiments, mostly for small molecules on silicon and metals, r²SCAN+rVV10 was off by 0.38 eV on average (70% of their mean size), and too low in 16. On the same structures the error was 0.30 eV (55%) in rev-vdW-DF2, 0.28 eV (51%) in RPBE. These checks, and any counts of repeated searches, are from calculations in our DFT code, another code. On our DFT code's structures for 81 cases, VASP's barriers and energies differed from that code's by a mean 0.016 eV in r²SCAN+rVV10 (1.4% of their mean size), by 0.009 eV or less in HSE06-D3(BJ) and RPBE (under 1%), and by 0.031 eV in rev-vdW-DF2 (3%). In the 38 quickest of 64 cases that were repeated whole, r²SCAN+rVV10's values differed by a median 0.013 eV (1%). But three of those searches ended with another path or site, and had values up to fourfold, or 1.5 eV, apart. RPBE has no dispersion term, so can put a state that dispersion binds, as it does a large adsorbed molecule, far too high. The methods' agreement is therefore also counted without it. A value “on a cluster” is a hybrid's on the slab, corrected to the named method on a cluster that is cut from it, and so isn't independent of that hybrid's."}, {"for": ["hydroxylated monoclinic HfO₂(-111), with 2.3 terminal OH and 2.3 bridging OH per nm²", "hydroxylated α-Al₂O₃(0001), with 15.3 bridging OH per nm²", "α-cristobalite SiO₂(101) with 4.9 single silanols per nm²"], "about": "Plane-wave PAW DFT on slabs in VASP 6.6.1, with no zero-point terms. A learned potential proposed the structures, r²SCAN+rVV10 converged them, and any other method is a single point on those. This sort of step missed our check against measurements. Against 4 measured apparent activation energies, of silanes with silica's OH and of water with Al–CH₃, with zero-point terms added, r²SCAN+rVV10 was off by 0.27 eV on average (31% of their mean size), and too low in 2. On the same structures the error was 0.26 eV (30%) in HSE06-D3(BJ), 0.28 eV (33%) in rev-vdW-DF2, 0.48 eV (56%) in RPBE. Of 5 differences over 0.3 eV between those cases, r²SCAN+rVV10 had the right sign in 3, and was off by 0.45 eV (55%) on average. One reference was measured in supercritical CO₂, and one is our slope through two measured rates. No barrier of a metal precursor, or on a nitride, was checked. As a rough test of energies, one molecule's ligand exchanges in r²SCAN+rVV10 released this share of a whole cycle's measured heat, which includes the film's condensation: 72% for Al₂O₃. These checks, and any counts of repeated searches, are from calculations in our DFT code, another code. On our DFT code's structures for 81 cases, VASP's barriers and energies differed from that code's by a mean 0.016 eV in r²SCAN+rVV10 (1.4% of their mean size), by 0.009 eV or less in HSE06-D3(BJ) and RPBE (under 1%), and by 0.031 eV in rev-vdW-DF2 (3%). In the 38 quickest of 64 cases that were repeated whole, r²SCAN+rVV10's values differed by a median 0.013 eV (1%). But three of those searches ended with another path or site, and had values up to fourfold, or 1.5 eV, apart. RPBE has no dispersion term, so can put a state that dispersion binds, as it does a large adsorbed molecule, far too high. The methods' agreement is therefore also counted without it."}, {"for": ["β-Si₃N₄(0001) with 6.0 NH₂ and 6.0 NH per nm²"], "about": "Plane-wave PAW DFT on slabs in VASP 6.6.1, with no zero-point terms. A learned potential proposed the structures, r²SCAN+rVV10 converged them, and any other method is a single point on those. This sort of step missed our check against measurements. Against 4 measured apparent activation energies, of silanes with silica's OH and of water with Al–CH₃, with zero-point terms added, r²SCAN+rVV10 was off by 0.27 eV on average (31% of their mean size), and too low in 2. On the same structures the error was 0.26 eV (30%) in HSE06-D3(BJ), 0.28 eV (33%) in rev-vdW-DF2, 0.48 eV (56%) in RPBE. Of 5 differences over 0.3 eV between those cases, r²SCAN+rVV10 had the right sign in 3, and was off by 0.45 eV (55%) on average. One reference was measured in supercritical CO₂, and one is our slope through two measured rates. No barrier of a metal precursor, or on a nitride, was checked. As a rough test of energies, one molecule's ligand exchanges in r²SCAN+rVV10 released this share of a whole cycle's measured heat, which includes the film's condensation: 72% for Al₂O₃. These checks, and any counts of repeated searches, are from calculations in our DFT code, another code. On our DFT code's structures for 81 cases, VASP's barriers and energies differed from that code's by a mean 0.016 eV in r²SCAN+rVV10 (1.4% of their mean size), by 0.009 eV or less in HSE06-D3(BJ) and RPBE (under 1%), and by 0.031 eV in rev-vdW-DF2 (3%). In the 38 quickest of 64 cases that were repeated whole, r²SCAN+rVV10's values differed by a median 0.013 eV (1%). But three of those searches ended with another path or site, and had values up to fourfold, or 1.5 eV, apart. RPBE has no dispersion term, so can put a state that dispersion binds, as it does a large adsorbed molecule, far too high. The methods' agreement is therefore also counted without it. A value “on a cluster” is a hybrid's on the slab, corrected to the named method on a cluster that is cut from it, and so isn't independent of that hybrid's."}], "members": [{"member": "Si(100)-(2×1), with one H on each dimer atom", "r²SCAN+rVV10": -0.61, "HSE06-D3(BJ)": -0.65, "rev-vdW-DF2": -0.52, "RPBE": 0.28, "ωB97M-V on a cluster": -0.66}, {"member": "hydroxylated monoclinic HfO₂(-111), with 2.3 terminal OH and 2.3 bridging OH per nm²", "note": "Its own record lists a doubt.", "r²SCAN+rVV10": -3.82, "HSE06-D3(BJ)": -3.67, "rev-vdW-DF2": -3.1, "RPBE": -1.48}, {"member": "hydroxylated α-Al₂O₃(0001), with 15.3 bridging OH per nm²", "note": "In its adsorbed state a bond of the surface's own has already changed.", "r²SCAN+rVV10": -2.03, "HSE06-D3(BJ)": -2.03, "rev-vdW-DF2": -1.76, "RPBE": -0.68}, {"member": "α-cristobalite SiO₂(101) with 4.9 single silanols per nm²", "r²SCAN+rVV10": -1.38, "HSE06-D3(BJ)": -1.32, "rev-vdW-DF2": -1.18, "RPBE": -0.5}, {"member": "β-Si₃N₄(0001) with 6.0 NH₂ and 6.0 NH per nm²", "r²SCAN+rVV10": -1.93, "HSE06-D3(BJ)": -1.96, "rev-vdW-DF2": -1.71, "RPBE": -0.89, "ωB97M-V on a cluster": -2.04}], "agreement": {"margin": 0.03, "all methods but RPBE and ωB97M-V on a cluster": {"on_each_member's_sign": {"agree": 5, "disagree": 0}, "on_each_pair's_order": {"agree": 10, "disagree": 0}}, "all methods": {"on_each_member's_sign": {"agree": 4, "disagree": 1}, "on_each_pair's_order": {"agree": 9, "disagree": 1}}, "HSE06-D3(BJ) against r²SCAN+rVV10": {"on_each_member's_sign": {"agree": 5, "disagree": 0}, "on_each_pair's_order": {"agree": 10, "disagree": 0}, "mean_difference": 0.028, "mean_absolute_difference_as_percent_of_the_mean_size": 2.9, "mean_absolute_difference_in_changes_between_members_as_percent_of_their_mean_size": 6.6}, "rev-vdW-DF2 against r²SCAN+rVV10": {"on_each_member's_sign": {"agree": 5, "disagree": 0}, "on_each_pair's_order": {"agree": 10, "disagree": 0}, "mean_difference": 0.3, "mean_absolute_difference_as_percent_of_the_mean_size": 15.4, "mean_absolute_difference_in_changes_between_members_as_percent_of_their_mean_size": 18.8}, "RPBE against r²SCAN+rVV10": {"on_each_member's_sign": {"agree": 4, "disagree": 1}, "on_each_pair's_order": {"agree": 9, "disagree": 1}, "mean_difference": 1.3, "mean_absolute_difference_as_percent_of_the_mean_size": 66.5, "mean_absolute_difference_in_changes_between_members_as_percent_of_their_mean_size": 47.8}, "ωB97M-V on a cluster against r²SCAN+rVV10": {"on_each_member's_sign": {"agree": 2, "disagree": 0}, "on_each_pair's_order": {"agree": 1, "disagree": 0}, "mean_difference": -0.08, "mean_absolute_difference_as_percent_of_the_mean_size": 6.3, "mean_absolute_difference_in_changes_between_members_as_percent_of_their_mean_size": 4.5}}}, {"quantity": "the reaction energy, in eV", "methods_and_checks": [{"for": ["Si(100)-(2×1), with one H on each dimer atom"], "about": "Plane-wave PAW DFT on slabs in VASP 6.6.1, with no zero-point terms. A learned potential proposed the structures, r²SCAN+rVV10 converged them, and any other method is a single point on those. This sort of step hasn't been checked against measurements. Where 17 of our saddles' energies from the gas were set against experiments, mostly for small molecules on silicon and metals, r²SCAN+rVV10 was off by 0.38 eV on average (70% of their mean size), and too low in 16. On the same structures the error was 0.30 eV (55%) in rev-vdW-DF2, 0.28 eV (51%) in RPBE. These checks, and any counts of repeated searches, are from calculations in our DFT code, another code. On our DFT code's structures for 81 cases, VASP's barriers and energies differed from that code's by a mean 0.016 eV in r²SCAN+rVV10 (1.4% of their mean size), by 0.009 eV or less in HSE06-D3(BJ) and RPBE (under 1%), and by 0.031 eV in rev-vdW-DF2 (3%). In the 38 quickest of 64 cases that were repeated whole, r²SCAN+rVV10's values differed by a median 0.013 eV (1%). But three of those searches ended with another path or site, and had values up to fourfold, or 1.5 eV, apart. RPBE has no dispersion term, so can put a state that dispersion binds, as it does a large adsorbed molecule, far too high. The methods' agreement is therefore also counted without it. A value “on a cluster” is a hybrid's on the slab, corrected to the named method on a cluster that is cut from it, and so isn't independent of that hybrid's."}, {"for": ["hydroxylated monoclinic HfO₂(-111), with 2.3 terminal OH and 2.3 bridging OH per nm²", "hydroxylated α-Al₂O₃(0001), with 15.3 bridging OH per nm²", "α-cristobalite SiO₂(101) with 4.9 single silanols per nm²"], "about": "Plane-wave PAW DFT on slabs in VASP 6.6.1, with no zero-point terms. A learned potential proposed the structures, r²SCAN+rVV10 converged them, and any other method is a single point on those. This sort of step missed our check against measurements. Against 4 measured apparent activation energies, of silanes with silica's OH and of water with Al–CH₃, with zero-point terms added, r²SCAN+rVV10 was off by 0.27 eV on average (31% of their mean size), and too low in 2. On the same structures the error was 0.26 eV (30%) in HSE06-D3(BJ), 0.28 eV (33%) in rev-vdW-DF2, 0.48 eV (56%) in RPBE. Of 5 differences over 0.3 eV between those cases, r²SCAN+rVV10 had the right sign in 3, and was off by 0.45 eV (55%) on average. One reference was measured in supercritical CO₂, and one is our slope through two measured rates. No barrier of a metal precursor, or on a nitride, was checked. As a rough test of energies, one molecule's ligand exchanges in r²SCAN+rVV10 released this share of a whole cycle's measured heat, which includes the film's condensation: 72% for Al₂O₃. These checks, and any counts of repeated searches, are from calculations in our DFT code, another code. On our DFT code's structures for 81 cases, VASP's barriers and energies differed from that code's by a mean 0.016 eV in r²SCAN+rVV10 (1.4% of their mean size), by 0.009 eV or less in HSE06-D3(BJ) and RPBE (under 1%), and by 0.031 eV in rev-vdW-DF2 (3%). In the 38 quickest of 64 cases that were repeated whole, r²SCAN+rVV10's values differed by a median 0.013 eV (1%). But three of those searches ended with another path or site, and had values up to fourfold, or 1.5 eV, apart. RPBE has no dispersion term, so can put a state that dispersion binds, as it does a large adsorbed molecule, far too high. The methods' agreement is therefore also counted without it."}, {"for": ["β-Si₃N₄(0001) with 6.0 NH₂ and 6.0 NH per nm²"], "about": "Plane-wave PAW DFT on slabs in VASP 6.6.1, with no zero-point terms. A learned potential proposed the structures, r²SCAN+rVV10 converged them, and any other method is a single point on those. This sort of step missed our check against measurements. Against 4 measured apparent activation energies, of silanes with silica's OH and of water with Al–CH₃, with zero-point terms added, r²SCAN+rVV10 was off by 0.27 eV on average (31% of their mean size), and too low in 2. On the same structures the error was 0.26 eV (30%) in HSE06-D3(BJ), 0.28 eV (33%) in rev-vdW-DF2, 0.48 eV (56%) in RPBE. Of 5 differences over 0.3 eV between those cases, r²SCAN+rVV10 had the right sign in 3, and was off by 0.45 eV (55%) on average. One reference was measured in supercritical CO₂, and one is our slope through two measured rates. No barrier of a metal precursor, or on a nitride, was checked. As a rough test of energies, one molecule's ligand exchanges in r²SCAN+rVV10 released this share of a whole cycle's measured heat, which includes the film's condensation: 72% for Al₂O₃. These checks, and any counts of repeated searches, are from calculations in our DFT code, another code. On our DFT code's structures for 81 cases, VASP's barriers and energies differed from that code's by a mean 0.016 eV in r²SCAN+rVV10 (1.4% of their mean size), by 0.009 eV or less in HSE06-D3(BJ) and RPBE (under 1%), and by 0.031 eV in rev-vdW-DF2 (3%). In the 38 quickest of 64 cases that were repeated whole, r²SCAN+rVV10's values differed by a median 0.013 eV (1%). But three of those searches ended with another path or site, and had values up to fourfold, or 1.5 eV, apart. RPBE has no dispersion term, so can put a state that dispersion binds, as it does a large adsorbed molecule, far too high. The methods' agreement is therefore also counted without it. A value “on a cluster” is a hybrid's on the slab, corrected to the named method on a cluster that is cut from it, and so isn't independent of that hybrid's."}], "members": [{"member": "Si(100)-(2×1), with one H on each dimer atom", "r²SCAN+rVV10": 1.17, "HSE06-D3(BJ)": 0.86, "rev-vdW-DF2": 1.09, "RPBE": 1.51, "ωB97M-V on a cluster": 1.03}, {"member": "hydroxylated monoclinic HfO₂(-111), with 2.3 terminal OH and 2.3 bridging OH per nm²", "note": "Its own record lists a doubt.", "r²SCAN+rVV10": -2.23, "HSE06-D3(BJ)": -2.35, "rev-vdW-DF2": -1.79, "RPBE": -0.7}, {"member": "hydroxylated α-Al₂O₃(0001), with 15.3 bridging OH per nm²", "r²SCAN+rVV10": -1.56, "HSE06-D3(BJ)": -1.7, "rev-vdW-DF2": -1.35, "RPBE": -0.33}, {"member": "α-cristobalite SiO₂(101) with 4.9 single silanols per nm²", "r²SCAN+rVV10": -0.75, "HSE06-D3(BJ)": -0.81, "rev-vdW-DF2": -0.6, "RPBE": -0.02}, {"member": "β-Si₃N₄(0001) with 6.0 NH₂ and 6.0 NH per nm²", "note": "In RPBE another of its products lies lower.", "r²SCAN+rVV10": -0.32, "HSE06-D3(BJ)": -0.47, "rev-vdW-DF2": -0.1, "RPBE": 1.0}], "agreement": {"margin": 0.03, "all methods but RPBE and ωB97M-V on a cluster": {"on_each_member's_sign": {"agree": 5, "disagree": 0}, "on_each_pair's_order": {"agree": 10, "disagree": 0}}, "all methods": {"on_each_member's_sign": {"agree": 3, "disagree": 1, "too_close_to_tell": 1}, "on_each_pair's_order": {"agree": 10, "disagree": 0}}, "HSE06-D3(BJ) against r²SCAN+rVV10": {"on_each_member's_sign": {"agree": 5, "disagree": 0}, "on_each_pair's_order": {"agree": 10, "disagree": 0}, "mean_difference": -0.156, "mean_absolute_difference_as_percent_of_the_mean_size": 12.9, "mean_absolute_difference_in_changes_between_members_as_percent_of_their_mean_size": 6.6}, "rev-vdW-DF2 against r²SCAN+rVV10": {"on_each_member's_sign": {"agree": 5, "disagree": 0}, "on_each_pair's_order": {"agree": 10, "disagree": 0}, "mean_difference": 0.188, "mean_absolute_difference_as_percent_of_the_mean_size": 18.2, "mean_absolute_difference_in_changes_between_members_as_percent_of_their_mean_size": 13.8}, "RPBE against r²SCAN+rVV10": {"on_each_member's_sign": {"agree": 3, "disagree": 1, "too_close_to_tell": 1}, "on_each_pair's_order": {"agree": 10, "disagree": 0}, "mean_difference": 1.03, "mean_absolute_difference_as_percent_of_the_mean_size": 85.4, "mean_absolute_difference_in_changes_between_members_as_percent_of_their_mean_size": 36.9}}}]}